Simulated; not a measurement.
{"formula": "AgZnGa", "space_group": "C2/m", "property": "plasma frequency and Fermi velocity", "method": {"name": "r²SCAN", "program": "The DFT code and BoltzTraP2 26.3.1", "known_error": "In our tests on 28 metals, its plasma frequencies missed the measured ones by 13% in the median and were mostly too high, most of all in the magnets Fe and FeSn, at 1.7 and 2.6 times the measured."}, "notes": ["BoltzTraP2 interpolated the bands from 1502 irreducible k-points. The sums over the Fermi surface are at 300 K, without spin–orbit coupling. The plasma frequency is Drude's, unscreened. All electrons are taken to have one mean free path λ, which isn't calculated. Correlations that make electrons heavier are left out."], "values": {"plasma_frequency_eV": 7.17, "rms_fermi_velocity_1e5_m_per_s": 10.8, "resistivity_times_mean_free_path_1e-16_ohm_m2": 10.8, "lowest_plasma_frequency_eV": 6.77, "highest_plasma_frequency_eV": 7.58, "resistivity_times_mean_free_path_along_best_axis_1e-16_ohm_m2": 9.92, "resistivity_times_mean_free_path_along_worst_axis_1e-16_ohm_m2": 11.6}, "structure": {"cell": {"a": 8.638, "b": 3.965, "c": 6.441, "beta": 110.97}, "sites": [["Ag", "4i", 0.1224, 0, 0.4067], ["Zn", "4i", 0.3893, 0, 0.2805], ["Ga", "4i", 0.3396, 0, 0.8662]], "relaxed_in": "r²SCAN", "starting_structure": "a calculated one from the Alexandria database"}, "ground_state": {"method": "r²SCAN", "program": "dft", "energy_above_hull_meV_per_atom": 84, "magnetic_order": "none"}, "notes_on_the_results": {"notes": ["The plasma frequency is 7.58 eV along b, 7.13 at 21° from the normal to the ab plane and 6.77 at 8° from [10−1], with a root mean square of 7.17. On their own k-mesh, these sums have 0.29 states per eV and atom at the Fermi level.", "The resistivity times λ is 9.92 × 10⁻¹⁶ Ω m² along b, 11.0 at 14° from [101] and 11.6 at 4° from [10−1], with a harmonic mean of 10.8.", "The remaining notes are on the crystal's structure and ground state.", "Another structure of this formula, one from Alexandria in space group P3m1, lies 14 meV per atom below the crystal."]}, "run_times": {"this_property": ["r²SCAN single point with band energies (6 atoms, 480 k-points, bands at 199 k-points): 21 s on 4 vCPUs (Intel Xeon).", "r²SCAN single point with band energies, 4 runs (6 atoms, 480 k-points): from 6 s (bands at 320 k-points) to 27 s (bands at 1,502 k-points) on 16 vCPUs, summing to 71 s.", "BoltzTraP2, band interpolation and Boltzmann transport, 3 runs (6 atoms, 5 bands): from 9 s (614 irreducible k-points) to 23 s (1,502 irreducible k-points) on 4 vCPUs (AMD EPYC), summing to 48 s.", "Together these used 24 vCPU-minutes."]}}